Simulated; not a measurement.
{"formula": "C30H40N2O2S4", "space_group": "P-1", "property": "spin–orbit splittings at the band edges", "method": {"name": "r²SCAN with spin–orbit coupling", "program": "dft", "known_error": "In our tests on 11 semiconductors with no atom heavier than tellurium, r²SCAN's split-off energies were typically 5% under the measured ones (in Carrier and Wei, arXiv:cond-mat/0403409), while its gaps are usually too narrow, and its spin splittings have had only one test against measurement (Sakano et al., arXiv:1205.3005)."}, "notes": ["The bands, and so the gap, were made self-consistent with spin–orbit coupling, with no atom moved.", "The crystal has an inversion, which with time reversal keeps every level twofold, so no band's spins are split.", "Coordinates of k are in the reciprocal axes of the conventional cell."], "caution": "The crystal's structure or ground state is in some doubt; see the notes after the results.", "structure": {"cell": {"a": 8.407, "b": 9.061, "c": 10.213, "alpha": 87.89, "beta": 108.64, "gamma": 108.88}, "sites": [["C", "2i", 0.0232, 0.1842, 0.0694], ["C", "2i", 0.067, 0.0737, 0.0079], ["C", "2i", 0.125, 0.3447, 0.1052], ["C", "2i", 0.1265, 0.8015, 0.3148], ["C", "2i", 0.1509, 0.9627, 0.3717], ["C", "2i", 0.1984, 0.0555, 0.9548], ["C", "2i", 0.2494, 0.8566, 0.7189], ["C", "2i", 0.2528, 0.8313, 0.8679], ["C", "2i", 0.2602, 0.6275, 0.1881], ["C", "2i", 0.2778, 0.422, 0.0714], ["C", "2i", 0.2798, 0.5972, 0.6615], ["C", "2i", 0.2833, 0.341, 0.5743], ["C", "2i", 0.3529, 0.5803, 0.1168], ["C", "2i", 0.3621, 0.7753, 0.6784], ["C", "2i", 0.3669, 0.5183, 0.5893], ["H", "2i", 0.0059, 0.7593, 0.225], ["H", "2i", 0.0363, 0.9579, 0.4023], ["H", "2i", 0.1197, 0.7165, 0.3935], ["H", "2i", 0.1119, 0.812, 0.6487], ["H", "2i", 0.1375, 0.5651, 0.6015], ["H", "2i", 0.1424, 0.3066, 0.5119], ["H", "2i", 0.1617, 0.0476, 0.2937], ["H", "2i", 0.2192, 0.708, 0.8876], ["H", "2i", 0.2701, 0.0043, 0.4624], ["H", "2i", 0.2861, 0.5496, 0.7627], ["H", "2i", 0.298, 0.9825, 0.7089], ["H", "2i", 0.2921, 0.293, 0.6753], ["H", "2i", 0.3301, 0.3608, 0.015], ["H", "2i", 0.3481, 0.2857, 0.5235], ["H", "2i", 0.3565, 0.563, 0.4868], ["H", "2i", 0.3875, 0.8886, 0.938], ["H", "2i", 0.3819, 0.8174, 0.5809], ["H", "2i", 0.4696, 0.6604, 0.0986], ["H", "2i", 0.4952, 0.8089, 0.7562], ["H", "2i", 0.5093, 0.5516, 0.647], ["O", "2i", 0.3383, 0.1461, 0.9441], ["N", "2i", 0.1359, 0.8948, 0.9086], ["S", "2i", 0.0797, 0.4744, 0.1982], ["S", "2i", 0.3158, 0.8146, 0.2598]], "relaxed_in": "r²SCAN+rVV10", "starting_structure": "a measured one from the Crystallography Open Database"}, "values": {"r²SCAN_gap_without_the_coupling_eV": 1.16, "r²SCAN_gap_with_the_coupling_eV": 1.16, "valence_top_at": "near k = (−0.21, 0.54, 0.5)", "conduction_bottom_at": "zone-boundary point k = (0.5, −0.5, 0)", "valence_spin_splitting_meV": 0, "valence_spin_splitting_coefficient_α_eV_Å": 0, "conduction_spin_splitting_meV": 0, "conduction_spin_splitting_coefficient_α_eV_Å": 0}, "ground_state": {"method": "r²SCAN+rVV10", "program": "dft", "energy_above_hull_meV_per_atom": 129, "magnetic_order": "none"}, "notes_on_the_results": {"notes": ["Without the coupling, neither edge is a threefold level that lies clear of the other bands, so no split-off energy is given.", "The remaining notes are on the crystal's structure and ground state.", "Its volume ends 7% smaller than in the measured structure from which it began. The calculation leaves out thermal and zero-point expansion.", "In our tests on crystals of molecules, so narrow a gap in r²SCAN+rVV10 was typically 25 to 40% narrower than HSE06's, which may itself be too narrow."]}, "run_times": {"this_property": ["r²SCAN single point, 2 runs (78 atoms): 13 s (18 k-points) and 35 s (75 k-points) on 16 vCPUs (Intel Xeon).", "r²SCAN single point with band energies, 2 runs (78 atoms, 18 k-points): 29 s (bands at 48 k-points) and 34 s (bands at 70 k-points) on 16 vCPUs (Intel Xeon).", "r²SCAN+SOC single point with band energies (78 atoms, 18 k-points, with a search for the band edges over many further k-points): 31 s on 16 vCPUs (Intel Xeon).", "Together these used 38 vCPU-minutes."]}}